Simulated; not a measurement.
{"formula": "Er2CdS4", "space_group": "Fd-3m", "property": "relaxed structure and ground state", "method": {"name": "BLYP", "program": "our DFT code", "in_general": "The crystal is relaxed with density functional theory in our DFT code, a plane-wave PAW code, using BLYP, a GGA functional, with spin. DFT starts from a learned potential's guess (PET-MAD or PET-OMat) where that lies near the starting structure, and from the starting structure too where the guess goes far. A few collinear magnetic orders are tried wherever a moment survives, and the relaxation keeps the starting symmetry unless such an order lowers it. All this is at 0 K, for perfectly ordered crystals, without zero-point energy, spin–orbit coupling, a Hubbard U or long-range dispersion forces.", "caveats": ["Holding 4f in the core can leave false steps in formation energy against La and Lu, which keep it in the valence. We haven't measured them in BLYP. A frozen 4f shell overstates the lanthanides' contraction. In our r²SCAN tests against measured cells, insulators' volumes were typically 2% too large with Pr or Nd and 1 to 2% too small with Dy to Tm, against 0.5% too large with Y, La or Lu.", "Our PAW files hold the 4f electrons of Er in the core, as those of a trivalent ion, so its 4f moments and levels are left out unless a method treats that shell by name."]}, "notes": ["Er is calculated as trivalent, with its 4f electrons held in the core, so their moment and levels are left out. Its PAW file is pslibrary's, regenerated by Quantum ESPRESSO 7.5's atomic code with an added f projector that was set by agreement with VASP.", "Holding 4f in the core can leave false steps in formation energy against La and Lu, which keep it in the valence. We haven't measured them in BLYP. A frozen 4f shell overstates the lanthanides' contraction. In our r²SCAN tests against measured cells, insulators' volumes were typically 2% too large with Pr or Nd and 1 to 2% too small with Dy to Tm, against 0.5% too large with Y, La or Lu."], "structure": {"origin_choice": 2, "cell": {"a": 11.396}, "sites": [["Er", "16c", 0, 0, 0], ["Cd", "8b", 0.375, 0.375, 0.375], ["S", "32e", 0.2415, 0.2415, 0.2415]], "relaxed_in": "BLYP", "starting_structure": "a measured one from the Crystallography Open Database", "before_relaxation": {"space_group": "Fd-3m", "origin_choice": 2, "cell": {"a": 11.1}, "sites": [["Er", "16c", 0, 0, 0], ["Cd", "8b", 0.375, 0.375, 0.375], ["S", "32e", 0.2409, 0.2409, 0.2409]]}}, "values": {"volume_Å3_per_atom": 26.43, "density_g_per_cm3": 5.16, "formation_energy_eV_per_atom": -1.779, "band_gap_eV": 1.15, "least_direct_gap_eV": 1.15, "magnetic_order_without_4f_moments": "none"}, "measured": ["Measured at an unlisted temperature: a = 11.100 Å (Tomas et al., Materials Research Bulletin 13, 857, 1978; COD 1525393). The relaxed volume is 8.2% larger. In the measured cell, the relaxed fractional coordinates put every atom within 0.02 Å of its measured place."], "notes_on_the_results": {"notes": ["Relaxed Er₂CdS₄: space group Fd-3m, 14 atoms in the primitive cell, 26.43 Å³ per atom, 5.16 g/cm³", "Neighbours: Er has 6 S at 2.76 Å [ErS₆ octahedron, angles 86 to 94°]. Cd has 4 S at 2.64 Å [CdS₄ tetrahedron]. S has 1 Cd at 2.64 Å and 3 Er at 2.76 Å.", "Formation energy: −1.779 eV per atom, from hcp Er (space group P6_3/mmc), hcp Cd (space group P6_3/mmc) and orthorhombic S₈ (space group Fddd).", "Magnetism: no moments survive from a start with parallel spins. Er's 4f moment is left out, since its 4f electrons are held in the core.", "Band gap (BLYP): 1.15 eV, direct, at Γ."]}, "run_times": {"this_calculation": ["Our DFT code, BLYP single point, 2 runs (14 atoms): 11 s (5×5×5 k-mesh) and 24 s (3×3×3 k-mesh, spin-polarised) on 4 vCPUs (Intel Xeon).", "Our DFT code, BLYP relaxation (14 atoms, 3×3×3 k-mesh, 6 steps): 50 s on 4 vCPUs (Intel Xeon).", "Our DFT code, BLYP single point with band energies, 2 runs (14 atoms, 3×3×3 k-mesh): 9 s (bands at 2 k-points) and 15 s (bands at 22 k-points) on 4 vCPUs (Intel Xeon).", "Together these used 7.3 vCPU-minutes."]}}